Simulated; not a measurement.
{"material": "amorphous Al₀.₉Be₀.₁O₁.₂₄N₀.₁₄ on GaN", "family": "amorphous insulators on GaN and silicon carbide", "design": {"channel": "GaN", "host": "Al", "guest": "Be", "share": 0.1, "nitrogen": 0.1}, "what": "one periodic stack of amorphous Al₀.₉Be₀.₁O₁.₂₄N₀.₁₄ and GaN(0001), with two interfaces", "formula": "Al51Be6Ga120H18N129O78", "method": "Quenched from the melt with the learned potential PET-MAD, and partly relaxed in r²SCAN with the channel's inner planes held. The barriers use this stack's line-up, HSE06 edges for the channel, and dielectric-dependent PBE0 edges for the vibrating glass. The channel is two mirrored halves, whose backs are capped with hydrogen and face each other across a gap.", "check_against_measurements": {"summary": "Barriers for holes were compared with 18 photoemission values from three groups, mostly of simple oxides on GaN. A change of insulator within one group's values was 0.63 eV off, against 1.03 eV for predicting no change, but among the metal oxides alone it was hardly better than predicting no change. Barriers for electrons failed the same check (1.6 eV off, no better than no change), and oxynitrides, the interface's own dipole and the other properties are unchecked.", "properties": {"barrier for holes": {"bar": "missed, with an error in a change of 0.63 eV, where 0.5 was allowed and predicting no change gives 1.03", "least_change_taken_as_resolved": "0.65 eV"}}, "failed": {"barrier for electrons": "an error in a change of 1.63 eV, against a bar of 0.50 and 1.60 for predicting no change"}}, "known_limit": "Against 12 measured cases on GaN and SiC, ten of this method's conduction edges were within about 0.8 eV, as often high as low. MgO's was about 3 eV too low, and that of an oxide of Al and Ti 1.5 eV too high. So a change in the barrier for electrons between insulators was no better than predicting none.", "caveats": ["By our own rule, a cell is partly crystallised if its cations' strongest Bragg peak is over half a perfect crystal's. Glassy ones have 0.15 to 0.4 of it, and some lie between.", "The hybrid's gaps of these glasses can miss those of real films by about 2 eV either way. Silica's is 9.9 eV against a measured 8.9 (Afanas'ev and Stesmans, 2000), and MgO's barriers on GaN are 2.3 eV for holes and 0.1 for electrons, against a measured 1.2 and 2.8 (Supardan and colleagues, 2019)."], "against_photoemission": "This very pair wasn't compared. In the check's Al₂O₃ on GaN, the insulator's conduction edge over the channel's valence edge is 0.13 eV above the median of 3 series of measurements (whose values span 0.8 eV), and the barrier for holes is within 0.1 eV of the median of 2 series of measurements (whose values span 0.8 eV). Nitrogen moves the valence edge, and this design may miss by another amount.", "quench_ps": 13.8, "partly_crystallised": false, "strongest_bragg_peak_of_the_cations": 0.252, "barriers_ev": {"electrons": 2.45, "holes": 0.919}, "r2scan_gap_at_one_k_point_ev": 1.022, "largest_force_left_ev_angstrom": 0.022, "structure_from_learned_potential": {"lattice_angstrom": [[9.567, 5.524, 0.0], [-9.567, 5.524, 0.0], [0.0, 0.0, 45.32]], "sites_fractional": [["Ga", 0.0071, 0.4989, 0.6146], ["Ga", 0.1709, 0.8356, 0.6222], ["Ga", 0.001, 0.9932, 0.6226], ["Ga", 0.1667, 0.3275, 0.617], ["Ga", 0.3415, 0.6619, 0.6185], ["Ga", 0.3476, 0.1633, 0.6199], ["Ga", 0.5024, 0.4909, 0.6167], ["Ga", 0.6707, 0.8335, 0.6196], ["Ga", 0.4994, 0.9889, 0.622], ["Ga", 0.6753, 0.3363, 0.619], ["Ga", 0.8439, 0.6653, 0.6203], ["Ga", 0.8404, 0.1647, 0.6189], ["N", 0.1767, 0.6711, 0.6063], ["N", 0.3377, 0.9934, 0.6052], ["N", 0.1722, 0.1592, 0.6078], ["N", 0.3357, 0.4945, 0.6035], ["N", 0.5046, 0.8298, 0.6046], ["N", 0.5073, 0.3284, 0.6032], ["N", 0.6724, 0.6646, 0.6073], ["N", 0.8394, 0.9975, 0.6054], ["N", 0.6685, 0.1614, 0.6081], ["N", 0.8392, 0.5, 0.6033], ["N", 0.0061, 0.8342, 0.6056], ["N", 0.002, 0.3281, 0.6027], ["Ga", 0.1691, 0.6693, 0.5622], ["Ga", 0.3338, 0.9986, 0.5625], ["Ga", 0.1672, 0.1643, 0.5629], ["Ga", 0.3334, 0.4996, 0.561], ["Ga", 0.5007, 0.8336, 0.5619], ["Ga", 0.5006, 0.332, 0.5611], ["Ga", 0.6681, 0.667, 0.5626], ["Ga", 0.8348, 0.9996, 0.5622], ["Ga", 0.6662, 0.1655, 0.563], ["Ga", 0.833, 0.5002, 0.5611], ["Ga", 0.0013, 0.834, 0.5626], ["Ga", 0.9998, 0.332, 0.5605], ["N", 0.0, 0.5, 0.5477], ["N", 0.1667, 0.8333, 0.5477], ["N", 0.0, 0.0, 0.5477], ["N", 0.1667, 0.3333, 0.5477], ["N", 0.3333, 0.6667, 0.5477], ["N", 0.3333, 0.1667, 0.5477], ["N", 0.5, 0.5, 0.5477], ["N", 0.6667, 0.8333, 0.5477], ["N", 0.5, 0.0, 0.5477], ["N", 0.6667, 0.3333, 0.5477], ["N", 0.8333, 0.6667, 0.5477], ["N", 0.8333, 0.1667, 0.5477], ["Ga", 0.0, 0.5, 0.5045], ["Ga", 0.1667, 0.8333, 0.5045], ["Ga", 0.0, 0.0, 0.5045], ["Ga", 0.1667, 0.3333, 0.5045], ["Ga", 0.3333, 0.6667, 0.5045], ["Ga", 0.3333, 0.1667, 0.5045], ["Ga", 0.5, 0.5, 0.5045], ["Ga", 0.6667, 0.8333, 0.5045], ["Ga", 0.5, 0.0, 0.5045], ["Ga", 0.6667, 0.3333, 0.5045], ["Ga", 0.8333, 0.6667, 0.5045], ["Ga", 0.8333, 0.1667, 0.5045], ["N", 0.1667, 0.6667, 0.4904], ["N", 0.3333, 1.0, 0.4904], ["N", 0.1667, 0.1667, 0.4904], ["N", 0.3333, 0.5, 0.4904], ["N", 0.5, 0.8333, 0.4904], ["N", 0.5, 0.3333, 0.4904], ["N", 0.6667, 0.6667, 0.4904], ["N", 0.8333, 1.0, 0.4904], ["N", 0.6667, 0.1667, 0.4904], ["N", 0.8333, 0.5, 0.4904], ["N", 0.0, 0.8333, 0.4904], ["N", 1.0, 0.3333, 0.4904], ["Ga", 0.1667, 0.6667, 0.4472], ["Ga", 0.3333, 1.0, 0.4472], ["Ga", 0.1667, 0.1667, 0.4472], ["Ga", 0.3333, 0.5, 0.4472], ["Ga", 0.5, 0.8333, 0.4472], ["Ga", 0.5, 0.3333, 0.4472], ["Ga", 0.6667, 0.6667, 0.4472], ["Ga", 0.8333, 1.0, 0.4472], ["Ga", 0.6667, 0.1667, 0.4472], ["Ga", 0.8333, 0.5, 0.4472], ["Ga", 0.0, 0.8333, 0.4472], ["Ga", 1.0, 0.3333, 0.4472], ["N", 0.0, 0.5, 0.4331], ["N", 0.1667, 0.8333, 0.4331], ["N", 0.0, 0.0, 0.4331], ["N", 0.1667, 0.3333, 0.4331], ["N", 0.3333, 0.6667, 0.4331], ["N", 0.3333, 0.1667, 0.4331], ["N", 0.5, 0.5, 0.4331], ["N", 0.6667, 0.8333, 0.4331], ["N", 0.5, 0.0, 0.4331], ["N", 0.6667, 0.3333, 0.4331], ["N", 0.8333, 0.6667, 0.4331], ["N", 0.8333, 0.1667, 0.4331], ["Ga", 0.0, 0.5, 0.3899], ["Ga", 0.1667, 0.8333, 0.3899], ["Ga", 0.0, 0.0, 0.3899], ["Ga", 0.1667, 0.3333, 0.3899], ["Ga", 0.3333, 0.6667, 0.3899], ["Ga", 0.3333, 0.1667, 0.3899], ["Ga", 0.5, 0.5, 0.3899], ["Ga", 0.6667, 0.8333, 0.3899], ["Ga", 0.5, 0.0, 0.3899], ["Ga", 0.6667, 0.3333, 0.3899], ["Ga", 0.8333, 0.6667, 0.3899], ["Ga", 0.8333, 0.1667, 0.3899], ["N", 0.1667, 0.6667, 0.3757], ["N", 0.3333, 1.0, 0.3757], ["N", 0.1667, 0.1667, 0.3757], ["N", 0.3333, 0.5, 0.3757], ["N", 0.5, 0.8333, 0.3757], ["N", 0.5, 0.3333, 0.3757], ["N", 0.6667, 0.6667, 0.3757], ["N", 0.8333, 1.0, 0.3757], ["N", 0.6667, 0.1667, 0.3757], ["N", 0.8333, 0.5, 0.3757], ["N", 0.0, 0.8333, 0.3757], ["N", 1.0, 0.3333, 0.3757], ["H", 0.3333, 1.0, 0.3532], ["H", 0.1667, 0.1667, 0.3532], ["H", 0.3333, 0.5, 0.3532], ["H", 0.5, 0.8333, 0.3532], ["H", 0.6667, 0.6667, 0.3532], ["H", 0.6667, 0.1667, 0.3532], ["H", 0.8333, 0.5, 0.3532], ["H", 0.0, 0.8333, 0.3532], ["H", 1.0, 0.3333, 0.3532], ["Ga", 0.9995, 0.5085, 0.0041], ["Ga", 0.1657, 0.8442, 0.9981], ["Ga", 0.995, 0.0041, 0.9992], ["Ga", 0.1559, 0.3298, 0.9983], ["Ga", 0.3286, 0.6684, 0.0009], ["Ga", 0.3343, 0.1692, 0.0012], ["Ga", 0.4887, 0.4979, 0.0016], ["Ga", 0.661, 0.8346, 0.0], ["Ga", 0.497, 0.0015, 0.9988], ["Ga", 0.665, 0.3445, 0.0036], ["Ga", 0.8325, 0.6766, 0.0037], ["Ga", 0.8242, 0.169, 0.9998], ["N", 0.1651, 0.6749, 0.0144], ["N", 0.3345, 0.0033, 0.0143], ["N", 0.1655, 0.1699, 0.0132], ["N", 0.3215, 0.4981, 0.0145], ["N", 0.4965, 0.8356, 0.014], ["N", 0.4953, 0.3363, 0.0159], ["N", 0.6585, 0.6667, 0.0141], ["N", 0.8243, 0.0035, 0.0142], ["N", 0.6598, 0.1717, 0.0136], ["N", 0.8343, 0.5085, 0.016], ["N", 0.0007, 0.8416, 0.0151], ["N", 0.9929, 0.3351, 0.0138], ["Ga", 0.1675, 0.6691, 0.0576], ["Ga", 0.3337, 1.0, 0.0572], ["Ga", 0.1665, 0.1671, 0.0568], ["Ga", 0.3312, 0.4993, 0.0574], ["Ga", 0.4999, 0.8339, 0.0572], ["Ga", 0.4987, 0.3333, 0.0584], ["Ga", 0.665, 0.6667, 0.0577], ["Ga", 0.8323, 0.0002, 0.0572], ["Ga", 0.6655, 0.1662, 0.0573], ["Ga", 0.8337, 0.5011, 0.0588], ["Ga", 0.0018, 0.8354, 0.0576], ["Ga", 0.9996, 0.3328, 0.0574], ["N", 0.0, 0.5, 0.0714], ["N", 0.1667, 0.8333, 0.0714], ["N", 0.0, 0.0, 0.0714], ["N", 0.1667, 0.3333, 0.0714], ["N", 0.3333, 0.6667, 0.0714], ["N", 0.3333, 0.1667, 0.0714], ["N", 0.5, 0.5, 0.0714], ["N", 0.6667, 0.8333, 0.0714], ["N", 0.5, 0.0, 0.0714], ["N", 0.6667, 0.3333, 0.0714], ["N", 0.8333, 0.6667, 0.0714], ["N", 0.8333, 0.1667, 0.0714], ["Ga", 0.0, 0.5, 0.1146], ["Ga", 0.1667, 0.8333, 0.1146], ["Ga", 0.0, 0.0, 0.1146], ["Ga", 0.1667, 0.3333, 0.1146], ["Ga", 0.3333, 0.6667, 0.1146], ["Ga", 0.3333, 0.1667, 0.1146], ["Ga", 0.5, 0.5, 0.1146], ["Ga", 0.6667, 0.8333, 0.1146], ["Ga", 0.5, 0.0, 0.1146], ["Ga", 0.6667, 0.3333, 0.1146], ["Ga", 0.8333, 0.6667, 0.1146], ["Ga", 0.8333, 0.1667, 0.1146], ["N", 0.1667, 0.6667, 0.1287], ["N", 0.3333, 1.0, 0.1287], ["N", 0.1667, 0.1667, 0.1287], ["N", 0.3333, 0.5, 0.1287], ["N", 0.5, 0.8333, 0.1287], ["N", 0.5, 0.3333, 0.1287], ["N", 0.6667, 0.6667, 0.1287], ["N", 0.8333, 1.0, 0.1287], ["N", 0.6667, 0.1667, 0.1287], ["N", 0.8333, 0.5, 0.1287], ["N", 0.0, 0.8333, 0.1287], ["N", 1.0, 0.3333, 0.1287], ["Ga", 0.1667, 0.6667, 0.1719], ["Ga", 0.3333, 1.0, 0.1719], ["Ga", 0.1667, 0.1667, 0.1719], ["Ga", 0.3333, 0.5, 0.1719], ["Ga", 0.5, 0.8333, 0.1719], ["Ga", 0.5, 0.3333, 0.1719], ["Ga", 0.6667, 0.6667, 0.1719], ["Ga", 0.8333, 1.0, 0.1719], ["Ga", 0.6667, 0.1667, 0.1719], ["Ga", 0.8333, 0.5, 0.1719], ["Ga", 0.0, 0.8333, 0.1719], ["Ga", 1.0, 0.3333, 0.1719], ["N", 0.0, 0.5, 0.186], ["N", 0.1667, 0.8333, 0.186], ["N", 0.0, 0.0, 0.186], ["N", 0.1667, 0.3333, 0.186], ["N", 0.3333, 0.6667, 0.186], ["N", 0.3333, 0.1667, 0.186], ["N", 0.5, 0.5, 0.186], ["N", 0.6667, 0.8333, 0.186], ["N", 0.5, 0.0, 0.186], ["N", 0.6667, 0.3333, 0.186], ["N", 0.8333, 0.6667, 0.186], ["N", 0.8333, 0.1667, 0.186], ["Ga", 0.0, 0.5, 0.2292], ["Ga", 0.1667, 0.8333, 0.2292], ["Ga", 0.0, 0.0, 0.2292], ["Ga", 0.1667, 0.3333, 0.2292], ["Ga", 0.3333, 0.6667, 0.2292], ["Ga", 0.3333, 0.1667, 0.2292], ["Ga", 0.5, 0.5, 0.2292], ["Ga", 0.6667, 0.8333, 0.2292], ["Ga", 0.5, 0.0, 0.2292], ["Ga", 0.6667, 0.3333, 0.2292], ["Ga", 0.8333, 0.6667, 0.2292], ["Ga", 0.8333, 0.1667, 0.2292], ["N", 0.1667, 0.6667, 0.2434], ["N", 0.3333, 1.0, 0.2434], ["N", 0.1667, 0.1667, 0.2434], ["N", 0.3333, 0.5, 0.2434], ["N", 0.5, 0.8333, 0.2434], ["N", 0.5, 0.3333, 0.2434], ["N", 0.6667, 0.6667, 0.2434], ["N", 0.8333, 1.0, 0.2434], ["N", 0.6667, 0.1667, 0.2434], ["N", 0.8333, 0.5, 0.2434], ["N", 0.0, 0.8333, 0.2434], ["N", 1.0, 0.3333, 0.2434], ["H", 0.3333, 1.0, 0.2659], ["H", 0.1667, 0.1667, 0.2659], ["H", 0.3333, 0.5, 0.2659], ["H", 0.5, 0.8333, 0.2659], ["H", 0.6667, 0.6667, 0.2659], ["H", 0.6667, 0.1667, 0.2659], ["H", 0.8333, 0.5, 0.2659], ["H", 0.0, 0.8333, 0.2659], ["H", 1.0, 0.3333, 0.2659], ["O", 0.4543, 0.9245, 0.6622], ["Al", 0.8536, 0.3074, 0.824], ["Al", 0.4384, 0.4872, 0.8845], ["Al", 0.3563, 0.3185, 0.8303], ["N", 0.3258, 0.0043, 0.897], ["O", 0.3421, 0.3126, 0.869], ["O", 0.5999, 0.2522, 0.9239], ["O", 0.5377, 0.0358, 0.8485], ["Al", 0.9775, 0.4059, 0.8737], ["Al", 0.4939, 0.7923, 0.6802], ["O", 0.3868, 0.6406, 0.6583], ["O", 0.9912, 0.5267, 0.9593], ["N", 0.0028, 0.7543, 0.7649], ["O", 0.4184, 0.1594, 0.6574], ["Be", 0.0787, 0.5308, 0.8282], ["Al", 0.3309, 0.4669, 0.6705], ["O", 0.8489, 0.3479, 0.6952], ["O", 0.8671, 0.7403, 0.7108], ["N", 0.3275, 0.6624, 0.9588], ["Be", 0.1426, 0.0992, 0.7352], ["O", 0.1932, 0.4116, 0.7616], ["O", 0.674, 0.4195, 0.9656], ["Be", 0.1025, 0.6852, 0.7759], ["O", 0.2302, 0.2339, 0.8034], ["Al", 0.5314, 0.3421, 0.6764], ["O", 0.122, 0.6633, 0.8109], ["Al", 0.1827, 0.8182, 0.8851], ["N", 0.0192, 0.8041, 0.8727], ["O", 0.4309, 0.4459, 0.9621], ["Al", 0.2729, 0.0236, 0.9359], ["O", 0.6954, 0.5195, 0.798], ["O", 0.8757, 0.23, 0.8565], ["Al", 0.6057, 0.5985, 0.7825], ["O", 0.8103, 0.5327, 0.9097], ["Al", 0.0151, 0.8378, 0.6842], ["O", 0.6146, 0.7352, 0.8087], ["Al", 0.4671, 0.9558, 0.882], ["N", 0.7016, 0.2956, 0.8096], ["O", 0.5449, 0.8645, 0.7606], ["O", 0.8403, 0.8086, 0.9087], ["O", 0.1668, 0.6745, 0.9069], ["Be", 0.5279, 0.8033, 0.7919], ["O", 0.5941, 0.7583, 0.7098], ["O", 0.3813, 0.1721, 0.9607], ["Be", 0.9075, 0.1103, 0.7385], ["O", 0.6952, 0.3963, 0.6584], ["Al", 0.8342, 0.5431, 0.948], ["Al", 0.5587, 0.1886, 0.8341], ["O", 0.4536, 0.2404, 0.7084], ["O", 0.9988, 0.4788, 0.6543], ["O", 0.8414, 0.6946, 0.9622], ["Al", 0.0584, 0.1456, 0.9347], ["O", 0.3325, 0.7227, 0.711], ["O", 0.4373, 0.6192, 0.8614], ["O", 0.5107, 0.3171, 0.7618], ["O", 0.9327, 0.36, 0.9093], ["Al", 0.1738, 0.9076, 0.7515], ["Al", 0.8063, 0.0786, 0.8785], ["Al", 0.1844, 0.6973, 0.9448], ["O", 0.1463, 0.5135, 0.8598], ["O", 0.4085, 0.1931, 0.8243], ["O", 0.4199, 0.9925, 0.7168], ["O", 0.6684, 0.875, 0.6596], ["Al", 0.1506, 0.5964, 0.7168], ["Al", 0.3987, 0.8506, 0.7394], ["O", 0.0164, 0.6294, 0.7035], ["Al", 0.6751, 0.362, 0.7742], ["Al", 0.2615, 0.1306, 0.8817], ["Al", 0.7984, 0.2997, 0.7311], ["Al", 0.955, 0.9517, 0.8829], ["Al", 0.6949, 0.8814, 0.7406], ["O", 0.4545, 0.4277, 0.6553], ["O", 0.718, 0.723, 0.7552], ["O", 0.4041, 0.7482, 0.8124], ["Al", 0.8772, 0.5076, 0.6744], ["O", 0.8141, 0.2169, 0.9592], ["O", 0.1425, 0.9619, 0.7157], ["O", 0.8521, 0.9787, 0.7623], ["O", 0.4654, 0.5133, 0.7585], ["O", 0.1107, 0.4277, 0.706], ["O", 0.6431, 0.1959, 0.7492], ["Al", 0.6613, 0.1381, 0.9345], ["O", 0.6082, 0.4922, 0.7064], ["O", 0.2187, 0.935, 0.8182], ["O", 0.9484, 0.0956, 0.9023], ["N", 0.1251, 0.3303, 0.9548], ["O", 0.528, 0.4316, 0.9105], ["O", 0.625, 0.331, 0.8609], ["Al", 0.737, 0.4766, 0.8337], ["Al", 0.3146, 0.376, 0.7771], ["Al", 0.2685, 0.0964, 0.7944], ["O", 0.8062, 0.4578, 0.7468], ["O", 0.2758, 0.2535, 0.7452], ["O", 0.3235, 0.5144, 0.9079], ["Al", 0.4966, 0.8167, 0.942], ["O", 0.4467, 0.8086, 0.9048], ["O", 0.1606, 0.3534, 0.6571], ["Al", 0.1827, 0.334, 0.7255], ["O", 0.0152, 0.3929, 0.8074], ["Be", 0.4457, 0.6333, 0.8267], ["O", 0.9022, 0.473, 0.8473], ["O", 0.6644, 0.0576, 0.9012], ["Al", 0.8242, 0.837, 0.9458], ["O", 0.4142, 0.482, 0.8133], ["O", 0.3443, 0.0536, 0.7657], ["O", 0.1952, 0.1238, 0.9188], ["O", 0.3004, 0.798, 0.8605], ["O", 0.049, 0.1568, 0.7217], ["O", 0.1074, 0.0168, 0.7699], ["O", 0.9018, 0.6721, 0.6588], ["O", 0.908, 0.2543, 0.7509], ["N", 0.9623, 0.0017, 0.9596], ["Al", 0.5069, 0.3423, 0.9455], ["Al", 0.8448, 0.6765, 0.8855], ["Al", 0.0616, 0.8934, 0.836], ["O", 0.8842, 0.1677, 0.6594], ["Al", 0.6855, 0.6658, 0.7153], ["O", 0.1814, 0.8844, 0.6631], ["Al", 0.3021, 0.643, 0.8817], ["O", 0.1095, 0.0529, 0.859], ["O", 0.0742, 0.5592, 0.7536], ["O", 0.7822, 0.0207, 0.7136], ["Al", 0.2836, 0.8073, 0.8199], ["Al", 0.038, 0.4002, 0.7693], ["O", 0.9563, 0.9527, 0.6645], ["N", 0.1936, 0.8576, 0.9571], ["Al", 0.9193, 0.6344, 0.7352], ["O", 0.6502, 0.8116, 0.9572], ["Al", 0.7497, 0.7761, 0.836], ["Al", 0.4539, 0.3833, 0.73], ["Al", 0.3045, 0.4866, 0.9455], ["Al", 0.3558, 0.9994, 0.6797], ["Al", 0.6493, 0.3831, 0.8966], ["Al", 0.9264, 0.8713, 0.7735], ["O", 0.9098, 0.8502, 0.8148], ["O", 0.2585, 0.8043, 0.7633], ["O", 0.8025, 0.9281, 0.8607], ["O", 0.5379, 0.9898, 0.9574], ["Al", 0.8295, 0.0034, 0.6771], ["N", 0.7177, 0.6144, 0.8562], ["Al", 0.9755, 0.3575, 0.9448], ["Al", 0.4735, 0.1546, 0.7394], ["Al", 0.9975, 0.341, 0.675], ["O", 0.3436, 0.428, 0.7064]]}, "structure_after_r2scan": {"lattice_angstrom": [[9.567, 5.524, 0.0], [-9.567, 5.524, 0.0], [0.0, 0.0, 45.32]], "sites_fractional": [["Ga", 0.0061, 0.4982, 0.6144], ["Ga", 0.1701, 0.8355, 0.622], ["Ga", 0.9997, 0.9921, 0.6225], ["Ga", 0.1665, 0.3277, 0.6168], ["Ga", 0.3411, 0.6619, 0.6184], ["Ga", 0.3466, 0.1631, 0.6197], ["Ga", 0.5018, 0.4909, 0.6165], ["Ga", 0.6697, 0.8336, 0.6195], ["Ga", 0.4982, 0.9888, 0.6219], ["Ga", 0.6741, 0.3358, 0.619], ["Ga", 0.8435, 0.6645, 0.6201], ["Ga", 0.8402, 0.1642, 0.6188], ["N", 0.176, 0.6706, 0.6062], ["N", 0.337, 0.9932, 0.605], ["N", 0.1713, 0.159, 0.6076], ["N", 0.3355, 0.4947, 0.6033], ["N", 0.5038, 0.8297, 0.6044], ["N", 0.5068, 0.3284, 0.603], ["N", 0.6719, 0.6646, 0.6072], ["N", 0.8388, 0.9971, 0.6051], ["N", 0.6682, 0.1612, 0.608], ["N", 0.8383, 0.4993, 0.6031], ["N", 0.0056, 0.8338, 0.6054], ["N", 0.0016, 0.3277, 0.6025], ["Ga", 0.1692, 0.6694, 0.5624], ["Ga", 0.3338, 0.9985, 0.5625], ["Ga", 0.167, 0.1641, 0.5631], ["Ga", 0.3334, 0.4997, 0.5611], ["Ga", 0.5006, 0.8336, 0.562], ["Ga", 0.5006, 0.332, 0.5611], ["Ga", 0.6681, 0.6671, 0.5628], ["Ga", 0.8347, 0.9996, 0.5623], ["Ga", 0.6661, 0.1655, 0.5632], ["Ga", 0.8329, 0.5001, 0.5611], ["Ga", 0.0013, 0.834, 0.5626], ["Ga", 0.9997, 0.332, 0.5606], ["N", 0.0, 0.5, 0.5477], ["N", 0.1667, 0.8333, 0.5477], ["N", 0.0, 0.0, 0.5477], ["N", 0.1667, 0.3333, 0.5477], ["N", 0.3333, 0.6667, 0.5477], ["N", 0.3333, 0.1667, 0.5477], ["N", 0.5, 0.5, 0.5477], ["N", 0.6667, 0.8333, 0.5477], ["N", 0.5, 0.0, 0.5477], ["N", 0.6667, 0.3333, 0.5477], ["N", 0.8333, 0.6667, 0.5477], ["N", 0.8333, 0.1667, 0.5477], ["Ga", 0.0, 0.5, 0.5045], ["Ga", 0.1667, 0.8333, 0.5045], ["Ga", 0.0, 0.0, 0.5045], ["Ga", 0.1667, 0.3333, 0.5045], ["Ga", 0.3333, 0.6667, 0.5045], ["Ga", 0.3333, 0.1667, 0.5045], ["Ga", 0.5, 0.5, 0.5045], ["Ga", 0.6667, 0.8333, 0.5045], ["Ga", 0.5, 0.0, 0.5045], ["Ga", 0.6667, 0.3333, 0.5045], ["Ga", 0.8333, 0.6667, 0.5045], ["Ga", 0.8333, 0.1667, 0.5045], ["N", 0.1667, 0.6667, 0.4904], ["N", 0.3333, 1.0, 0.4904], ["N", 0.1667, 0.1667, 0.4904], ["N", 0.3333, 0.5, 0.4904], ["N", 0.5, 0.8333, 0.4904], ["N", 0.5, 0.3333, 0.4904], ["N", 0.6667, 0.6667, 0.4904], ["N", 0.8333, 1.0, 0.4904], ["N", 0.6667, 0.1667, 0.4904], ["N", 0.8333, 0.5, 0.4904], ["N", 0.0, 0.8333, 0.4904], ["N", 1.0, 0.3333, 0.4904], ["Ga", 0.1667, 0.6667, 0.4472], ["Ga", 0.3333, 1.0, 0.4472], ["Ga", 0.1667, 0.1667, 0.4472], ["Ga", 0.3333, 0.5, 0.4472], ["Ga", 0.5, 0.8333, 0.4472], ["Ga", 0.5, 0.3333, 0.4472], ["Ga", 0.6667, 0.6667, 0.4472], ["Ga", 0.8333, 1.0, 0.4472], ["Ga", 0.6667, 0.1667, 0.4472], ["Ga", 0.8333, 0.5, 0.4472], ["Ga", 0.0, 0.8333, 0.4472], ["Ga", 1.0, 0.3333, 0.4472], ["N", 0.0, 0.5, 0.4331], ["N", 0.1667, 0.8333, 0.4331], ["N", 0.0, 0.0, 0.4331], ["N", 0.1667, 0.3333, 0.4331], ["N", 0.3333, 0.6667, 0.4331], ["N", 0.3333, 0.1667, 0.4331], ["N", 0.5, 0.5, 0.4331], ["N", 0.6667, 0.8333, 0.4331], ["N", 0.5, 0.0, 0.4331], ["N", 0.6667, 0.3333, 0.4331], ["N", 0.8333, 0.6667, 0.4331], ["N", 0.8333, 0.1667, 0.4331], ["Ga", 0.0, 0.5, 0.3899], ["Ga", 0.1667, 0.8333, 0.3899], ["Ga", 0.0, 0.0, 0.3899], ["Ga", 0.1667, 0.3333, 0.3899], ["Ga", 0.3333, 0.6667, 0.3899], ["Ga", 0.3333, 0.1667, 0.3899], ["Ga", 0.5, 0.5, 0.3899], ["Ga", 0.6667, 0.8333, 0.3899], ["Ga", 0.5, 0.0, 0.3899], ["Ga", 0.6667, 0.3333, 0.3899], ["Ga", 0.8333, 0.6667, 0.3899], ["Ga", 0.8333, 0.1667, 0.3899], ["N", 0.1667, 0.6667, 0.3757], ["N", 0.3333, 1.0, 0.3757], ["N", 0.1667, 0.1667, 0.3757], ["N", 0.3333, 0.5, 0.3757], ["N", 0.5, 0.8333, 0.3757], ["N", 0.5, 0.3333, 0.3757], ["N", 0.6667, 0.6667, 0.3757], ["N", 0.8333, 1.0, 0.3757], ["N", 0.6667, 0.1667, 0.3757], ["N", 0.8333, 0.5, 0.3757], ["N", 0.0, 0.8333, 0.3757], ["N", 1.0, 0.3333, 0.3757], ["H", 0.3333, 1.0, 0.3532], ["H", 0.1667, 0.1667, 0.3532], ["H", 0.3333, 0.5, 0.3532], ["H", 0.5, 0.8333, 0.3532], ["H", 0.6667, 0.6667, 0.3532], ["H", 0.6667, 0.1667, 0.3532], ["H", 0.8333, 0.5, 0.3532], ["H", 0.0, 0.8333, 0.3532], ["H", 1.0, 0.3333, 0.3532], ["Ga", 0.9987, 0.5083, 0.0035], ["Ga", 0.1654, 0.8443, 0.9975], ["Ga", 0.9943, 0.0035, 0.9985], ["Ga", 0.1552, 0.3292, 0.9978], ["Ga", 0.3285, 0.6684, 0.0003], ["Ga", 0.3343, 0.1688, 0.0006], ["Ga", 0.4886, 0.4977, 0.001], ["Ga", 0.6607, 0.8347, 0.9994], ["Ga", 0.4968, 0.0013, 0.9983], ["Ga", 0.6645, 0.3441, 0.003], ["Ga", 0.8319, 0.6762, 0.003], ["Ga", 0.8235, 0.1688, 0.9994], ["N", 0.1647, 0.6744, 0.0142], ["N", 0.3345, 0.0033, 0.0141], ["N", 0.1654, 0.1694, 0.0129], ["N", 0.3218, 0.498, 0.0142], ["N", 0.4966, 0.8358, 0.0137], ["N", 0.4952, 0.3364, 0.0157], ["N", 0.6582, 0.6669, 0.0139], ["N", 0.8239, 0.0034, 0.014], ["N", 0.6594, 0.1715, 0.0134], ["N", 0.8337, 0.5084, 0.0157], ["N", 1.0, 0.8409, 0.0149], ["N", 0.9925, 0.3352, 0.0136], ["Ga", 0.1674, 0.6691, 0.0573], ["Ga", 0.3337, 1.0, 0.057], ["Ga", 0.1664, 0.167, 0.0565], ["Ga", 0.331, 0.4993, 0.0571], ["Ga", 0.5, 0.834, 0.057], ["Ga", 0.4986, 0.3333, 0.0581], ["Ga", 0.665, 0.6668, 0.0574], ["Ga", 0.8321, 0.0002, 0.057], ["Ga", 0.6653, 0.1662, 0.057], ["Ga", 0.8336, 0.5013, 0.0586], ["Ga", 0.0017, 0.8354, 0.0573], ["Ga", 0.9995, 0.3329, 0.0572], ["N", 0.0, 0.5, 0.0714], ["N", 0.1667, 0.8333, 0.0714], ["N", 0.0, 0.0, 0.0714], ["N", 0.1667, 0.3333, 0.0714], ["N", 0.3333, 0.6667, 0.0714], ["N", 0.3333, 0.1667, 0.0714], ["N", 0.5, 0.5, 0.0714], ["N", 0.6667, 0.8333, 0.0714], ["N", 0.5, 0.0, 0.0714], ["N", 0.6667, 0.3333, 0.0714], ["N", 0.8333, 0.6667, 0.0714], ["N", 0.8333, 0.1667, 0.0714], ["Ga", 0.0, 0.5, 0.1146], ["Ga", 0.1667, 0.8333, 0.1146], ["Ga", 0.0, 0.0, 0.1146], ["Ga", 0.1667, 0.3333, 0.1146], ["Ga", 0.3333, 0.6667, 0.1146], ["Ga", 0.3333, 0.1667, 0.1146], ["Ga", 0.5, 0.5, 0.1146], ["Ga", 0.6667, 0.8333, 0.1146], ["Ga", 0.5, 0.0, 0.1146], ["Ga", 0.6667, 0.3333, 0.1146], ["Ga", 0.8333, 0.6667, 0.1146], ["Ga", 0.8333, 0.1667, 0.1146], ["N", 0.1667, 0.6667, 0.1287], ["N", 0.3333, 1.0, 0.1287], ["N", 0.1667, 0.1667, 0.1287], ["N", 0.3333, 0.5, 0.1287], ["N", 0.5, 0.8333, 0.1287], ["N", 0.5, 0.3333, 0.1287], ["N", 0.6667, 0.6667, 0.1287], ["N", 0.8333, 1.0, 0.1287], ["N", 0.6667, 0.1667, 0.1287], ["N", 0.8333, 0.5, 0.1287], ["N", 0.0, 0.8333, 0.1287], ["N", 1.0, 0.3333, 0.1287], ["Ga", 0.1667, 0.6667, 0.1719], ["Ga", 0.3333, 1.0, 0.1719], ["Ga", 0.1667, 0.1667, 0.1719], ["Ga", 0.3333, 0.5, 0.1719], ["Ga", 0.5, 0.8333, 0.1719], ["Ga", 0.5, 0.3333, 0.1719], ["Ga", 0.6667, 0.6667, 0.1719], ["Ga", 0.8333, 1.0, 0.1719], ["Ga", 0.6667, 0.1667, 0.1719], ["Ga", 0.8333, 0.5, 0.1719], ["Ga", 0.0, 0.8333, 0.1719], ["Ga", 1.0, 0.3333, 0.1719], ["N", 0.0, 0.5, 0.186], ["N", 0.1667, 0.8333, 0.186], ["N", 0.0, 0.0, 0.186], ["N", 0.1667, 0.3333, 0.186], ["N", 0.3333, 0.6667, 0.186], ["N", 0.3333, 0.1667, 0.186], ["N", 0.5, 0.5, 0.186], ["N", 0.6667, 0.8333, 0.186], ["N", 0.5, 0.0, 0.186], ["N", 0.6667, 0.3333, 0.186], ["N", 0.8333, 0.6667, 0.186], ["N", 0.8333, 0.1667, 0.186], ["Ga", 0.0, 0.5, 0.2292], ["Ga", 0.1667, 0.8333, 0.2292], ["Ga", 0.0, 0.0, 0.2292], ["Ga", 0.1667, 0.3333, 0.2292], ["Ga", 0.3333, 0.6667, 0.2292], ["Ga", 0.3333, 0.1667, 0.2292], ["Ga", 0.5, 0.5, 0.2292], ["Ga", 0.6667, 0.8333, 0.2292], ["Ga", 0.5, 0.0, 0.2292], ["Ga", 0.6667, 0.3333, 0.2292], ["Ga", 0.8333, 0.6667, 0.2292], ["Ga", 0.8333, 0.1667, 0.2292], ["N", 0.1667, 0.6667, 0.2434], ["N", 0.3333, 1.0, 0.2434], ["N", 0.1667, 0.1667, 0.2434], ["N", 0.3333, 0.5, 0.2434], ["N", 0.5, 0.8333, 0.2434], ["N", 0.5, 0.3333, 0.2434], ["N", 0.6667, 0.6667, 0.2434], ["N", 0.8333, 1.0, 0.2434], ["N", 0.6667, 0.1667, 0.2434], ["N", 0.8333, 0.5, 0.2434], ["N", 0.0, 0.8333, 0.2434], ["N", 1.0, 0.3333, 0.2434], ["H", 0.3333, 1.0, 0.2659], ["H", 0.1667, 0.1667, 0.2659], ["H", 0.3333, 0.5, 0.2659], ["H", 0.5, 0.8333, 0.2659], ["H", 0.6667, 0.6667, 0.2659], ["H", 0.6667, 0.1667, 0.2659], ["H", 0.8333, 0.5, 0.2659], ["H", 0.0, 0.8333, 0.2659], ["H", 1.0, 0.3333, 0.2659], ["O", 0.4515, 0.9234, 0.6617], ["Al", 0.8506, 0.3022, 0.8238], ["Al", 0.4316, 0.4834, 0.8843], ["Al", 0.3549, 0.3166, 0.8298], ["N", 0.3234, 0.003, 0.8963], ["O", 0.3391, 0.3103, 0.8685], ["O", 0.5979, 0.2516, 0.9231], ["O", 0.538, 0.0346, 0.8484], ["Al", 0.9742, 0.4022, 0.8735], ["Al", 0.4929, 0.7928, 0.6803], ["O", 0.3878, 0.6411, 0.6579], ["O", 0.9894, 0.5258, 0.9592], ["N", 0.0004, 0.7529, 0.7645], ["O", 0.4188, 0.1594, 0.6567], ["Be", 0.0712, 0.5282, 0.8283], ["Al", 0.33, 0.4673, 0.6706], ["O", 0.8475, 0.3455, 0.6948], ["O", 0.8629, 0.7349, 0.7101], ["N", 0.327, 0.6624, 0.9581], ["Be", 0.1397, 0.0966, 0.7353], ["O", 0.1924, 0.412, 0.7611], ["O", 0.6729, 0.4177, 0.965], ["Be", 0.0992, 0.6833, 0.7757], ["O", 0.2294, 0.2328, 0.8028], ["Al", 0.5299, 0.3419, 0.6763], ["O", 0.1184, 0.6605, 0.8106], ["Al", 0.1799, 0.8166, 0.8848], ["N", 0.0176, 0.8032, 0.8721], ["O", 0.4311, 0.4465, 0.9615], ["Al", 0.2725, 0.0234, 0.9353], ["O", 0.6931, 0.5159, 0.7973], ["O", 0.8735, 0.2269, 0.8565], ["Al", 0.6032, 0.5962, 0.7824], ["O", 0.8075, 0.5315, 0.9092], ["Al", 0.0133, 0.8358, 0.6841], ["O", 0.613, 0.734, 0.8084], ["Al", 0.4631, 0.9529, 0.8814], ["N", 0.6995, 0.2914, 0.8089], ["O", 0.5433, 0.8622, 0.7604], ["O", 0.8385, 0.8073, 0.9082], ["O", 0.1646, 0.6736, 0.9067], ["Be", 0.5266, 0.803, 0.7919], ["O", 0.595, 0.7584, 0.7092], ["O", 0.3806, 0.1721, 0.9602], ["Be", 0.9066, 0.1096, 0.7382], ["O", 0.6939, 0.3966, 0.6582], ["Al", 0.8324, 0.5416, 0.9473], ["Al", 0.5573, 0.1868, 0.8339], ["O", 0.4507, 0.2364, 0.7078], ["O", 0.9944, 0.475, 0.6538], ["O", 0.8396, 0.6929, 0.9616], ["Al", 0.0568, 0.144, 0.9343], ["O", 0.3315, 0.7215, 0.7107], ["O", 0.4326, 0.6154, 0.8612], ["O", 0.5091, 0.3137, 0.761], ["O", 0.9299, 0.3593, 0.9093], ["Al", 0.171, 0.9048, 0.7514], ["Al", 0.8038, 0.0753, 0.8785], ["Al", 0.1847, 0.6981, 0.9443], ["O", 0.1425, 0.5122, 0.8598], ["O", 0.4068, 0.1908, 0.8238], ["O", 0.4184, 0.9897, 0.7164], ["O", 0.6672, 0.8772, 0.6591], ["Al", 0.1502, 0.5958, 0.7173], ["Al", 0.3971, 0.8486, 0.7394], ["O", 0.0166, 0.6286, 0.7032], ["Al", 0.6729, 0.3594, 0.7738], ["Al", 0.2593, 0.129, 0.8813], ["Al", 0.7973, 0.2981, 0.7308], ["Al", 0.9542, 0.9507, 0.8826], ["Al", 0.6944, 0.8807, 0.7405], ["O", 0.452, 0.4263, 0.6548], ["O", 0.7159, 0.7216, 0.755], ["O", 0.4009, 0.7454, 0.8119], ["Al", 0.876, 0.5064, 0.6746], ["O", 0.8121, 0.2168, 0.959], ["O", 0.14, 0.9587, 0.7154], ["O", 0.8523, 0.978, 0.7617], ["O", 0.4644, 0.5111, 0.7579], ["O", 0.1118, 0.4288, 0.7055], ["O", 0.6417, 0.193, 0.7482], ["Al", 0.6598, 0.1382, 0.9341], ["O", 0.6041, 0.4898, 0.7057], ["O", 0.2161, 0.932, 0.8175], ["O", 0.9474, 0.0945, 0.9019], ["N", 0.1237, 0.3293, 0.9544], ["O", 0.5247, 0.4301, 0.9098], ["O", 0.6238, 0.3297, 0.8603], ["Al", 0.7355, 0.4744, 0.833], ["Al", 0.3131, 0.3755, 0.7768], ["Al", 0.2668, 0.0948, 0.7939], ["O", 0.8022, 0.4556, 0.7459], ["O", 0.2732, 0.2519, 0.7449], ["O", 0.3176, 0.5107, 0.9076], ["Al", 0.4964, 0.8175, 0.9413], ["O", 0.4446, 0.8067, 0.9043], ["O", 0.1606, 0.3562, 0.6565], ["Al", 0.1805, 0.3322, 0.7253], ["O", 0.0124, 0.3898, 0.8073], ["Be", 0.443, 0.6311, 0.8265], ["O", 0.9002, 0.469, 0.8465], ["O", 0.6636, 0.0549, 0.9015], ["Al", 0.8222, 0.8351, 0.9451], ["O", 0.4128, 0.4805, 0.8127], ["O", 0.3421, 0.0512, 0.7651], ["O", 0.1943, 0.1236, 0.9185], ["O", 0.298, 0.7963, 0.8602], ["O", 0.0473, 0.1549, 0.7208], ["O", 0.1057, 0.0153, 0.7694], ["O", 0.904, 0.671, 0.6582], ["O", 0.9088, 0.2544, 0.7503], ["N", 0.9606, 0.9998, 0.959], ["Al", 0.506, 0.3415, 0.9448], ["Al", 0.8431, 0.6754, 0.8849], ["Al", 0.0604, 0.8932, 0.8356], ["O", 0.8861, 0.1671, 0.659], ["Al", 0.6821, 0.6624, 0.7157], ["O", 0.1803, 0.8859, 0.6626], ["Al", 0.2979, 0.6405, 0.8813], ["O", 0.1083, 0.0523, 0.8585], ["O", 0.0703, 0.5567, 0.7535], ["O", 0.7801, 0.0207, 0.7133], ["Al", 0.2796, 0.8032, 0.8196], ["Al", 0.0368, 0.3991, 0.7694], ["O", 0.9536, 0.9502, 0.6639], ["N", 0.1926, 0.8576, 0.9565], ["Al", 0.9178, 0.6325, 0.735], ["O", 0.6489, 0.8112, 0.9567], ["Al", 0.7486, 0.7749, 0.8357], ["Al", 0.4512, 0.3797, 0.7298], ["Al", 0.3032, 0.4859, 0.9452], ["Al", 0.3548, 0.0001, 0.6796], ["Al", 0.6469, 0.383, 0.8958], ["Al", 0.9247, 0.8694, 0.7734], ["O", 0.9085, 0.8496, 0.8145], ["O", 0.2554, 0.8012, 0.7628], ["O", 0.8011, 0.9266, 0.8604], ["O", 0.5363, 0.9897, 0.957], ["Al", 0.8285, 0.0025, 0.6771], ["N", 0.7189, 0.6132, 0.8552], ["Al", 0.9737, 0.3565, 0.9446], ["Al", 0.4721, 0.1517, 0.7391], ["Al", 0.9967, 0.3403, 0.675], ["O", 0.3407, 0.4232, 0.706]]}, "definitions": "The barrier for holes is the channel's valence edge less the insulator's, and that for electrons is the insulator's conduction edge less the channel's. By our own rule, the glass's valence edge passes over one filled level for every 20 anions, which in oxides usually puts it 0.2 to 0.7 eV under the highest, and with nitrogen can put it further. Its conduction edge passes over up to as many empty levels that are spread over fewer than ten atoms.", "run_times": ["r²SCAN and HSE06 on the channel's crystal (4 atoms): 11 s on 16 vCPUs (Intel Xeon).", "melt, quench and vibrations of the glass with PET-MAD, 6 runs (124 atoms): 2,206 to 2,318 s each on 4 vCPUs (AMD EPYC).", "r²SCAN relaxation of the glass in the DFT code, 6 runs (124 atoms): 86 to 354 s each on 16 vCPUs (AMD EPYC, Intel Xeon).", "levels of the glass in the DFT code, once with HSE06 and twice with dielectric-dependent PBE0, 6 runs (124 atoms): 117 to 276 s each on 16 vCPUs (AMD EPYC, Intel Xeon).", "melt and quench of the insulator on the channel with PET-MAD, 10 runs (312 atoms): 999 to 1,919 s each on 16 vCPUs (AMD EPYC, Intel Xeon).", "r²SCAN relaxation of the stack in the DFT code, 10 runs (402 atoms): 303 to 909 s each on 16 vCPUs (AMD EPYC, Intel Xeon)."]}